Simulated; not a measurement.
{"formula": "AlBr3", "space_group": "P2_1/c", "property": "spin–orbit splittings at the band edges", "method": {"name": "r²SCAN with spin–orbit coupling", "program": "dft", "known_error": "In our tests on 11 semiconductors with no atom heavier than tellurium, r²SCAN's split-off energies were typically 5% under the measured ones (in Carrier and Wei, arXiv:cond-mat/0403409), while its gaps are usually too narrow, and its spin splittings have had only one test against measurement (Sakano et al., arXiv:1205.3005)."}, "notes": ["The bands, and so the gap, were made self-consistent with spin–orbit coupling, with no atom moved.", "The crystal has an inversion, which with time reversal keeps every level twofold, so no band's spins are split.", "The remaining notes are on the crystal's structure and ground state.", "A real form can lie above another if it is made at high pressure or temperature. DFT can also misrank two forms, as r²SCAN puts rutile above anatase, and hcp Co above bcc.", "Another structure of this formula may hold other molecules, as an isomer does, and then isn't a form of the same compound.", "In a crystal of molecules, the gap in r²SCAN+rVV10 was typically 35 to 45% narrower than by G₀W₀ in our tests."], "values": {"r²SCAN_gap_without_the_coupling_eV": 4.65, "r²SCAN_gap_with_the_coupling_eV": 4.59, "valence_top_at": "Γ", "conduction_bottom_at": "Γ", "valence_spin_splitting_meV": 0, "valence_spin_splitting_coefficient_α_eV_Å": 0, "conduction_spin_splitting_meV": 0, "conduction_spin_splitting_coefficient_α_eV_Å": 0}, "structure": {"cell": {"a": 7.436, "b": 6.894, "c": 10.069, "beta": 96.84}, "sites": [["Al", "4e", 0.2012, 0.0952, 0.0494], ["Br", "4e", 0.0784, 0.5713, 0.3475], ["Br", "4e", 0.251, 0.0923, 0.5058], ["Br", "4e", 0.4116, 0.5874, 0.6693]], "relaxed_in": "r²SCAN+rVV10", "starting_structure": "a measured one from the Crystallography Open Database"}, "ground_state": {"method": "r²SCAN+rVV10", "program": "dft", "energy_above_hull_meV_per_atom": 26, "magnetic_order": "none"}, "notes_on_the_results": {"notes": ["Without the coupling, neither edge is a threefold level that lies clear of the other bands, so no split-off energy is given.", "The remaining notes are on the crystal's structure and ground state.", "Its volume ends 6% smaller than in the measured structure from which it began. The calculation leaves out thermal and zero-point expansion.", "The crystal lies 26 meV per atom above another structure of this formula, one built by analogy with a form of InBr₃, in space group C2/m."]}, "run_times": {"this_property": ["r²SCAN single point, 2 runs (16 atoms): 7 s (18 k-points) and 12 s (72 k-points) on 4 vCPUs.", "r²SCAN single point with band energies, 2 runs (16 atoms, 18 k-points): 6 s (bands at 5 k-points) and 21 s (bands at 69 k-points) on 4 vCPUs (AMD EPYC 9R45).", "r²SCAN+SOC single point with band energies (16 atoms, 18 k-points, with a search for the band edges over many further k-points): 18 s on 16 vCPUs (Intel Xeon).", "Together these used 7.9 vCPU-minutes."]}}